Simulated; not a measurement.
{"title": "C₂H₅* → C₂H₅(g), at a surface N adatom on otherwise H-covered GaN(0001)-2×2 with N adatoms", "sort": "desorption of a radical", "process": "epitaxy on GaN from the vapour, or its doping, pretreatment or contamination", "equation": "C₂H₅* → C₂H₅(g)", "surface": "H-covered GaN(0001)-2×2 with N adatoms: the face that ends in Ga, with one adatom over a hollow and one rest atom in each 2×2 unit. Each dangling bond bears H, except at the reacting site. The site is an adatom and the nearest rest atom (N and Ga), of which the first bears C₂H₅ and the second H. The step takes place at the first of those two atoms. In the equation, * marks a group on the surface.", "series": [{"series": "desorption of a radical, as the reaction changes (crystal: GaN; face: (0001)-2×2 with N adatoms; cover of the other sites: H; other atom's group: H)", "what_changes": "the reaction", "here": "C₂H₅* → C₂H₅(g), at a surface N adatom"}, {"series": "desorption of a radical, as the face changes (reaction: C₂H₅* → C₂H₅(g); crystal: GaN; cover of the other sites: H; other atom's group: H)", "what_changes": "the face", "here": "(0001)-2×2 with N adatoms, at a surface N adatom"}, {"series": "desorption of a radical, as the crystal changes (reaction: C₂H₅* → C₂H₅(g); face: (0001)-2×2 with N adatoms; cover of the other sites: H; other atom's group: H; at a surface N adatom)", "what_changes": "the crystal", "here": "GaN"}], "method": {"slab": "The slab has 8 atomic layers, and was built at the bulk's r²SCAN+rVV10 lattice constants. Its lowest two layers are held, as is the underside's ending of H on three dangling bonds in four and BF₃ on the fourth. The top's reconstruction and cover were chosen, and weren't tested against others. For this record DFT relaxed all but the 45 held atoms of the slab's 132 (Ga₄₈B₃C₂H₁₉N₅₁F₉), in a periodic cell of 11.01 by 11.01 Å at 120° (1.05 nm²) that is 27.5 Å high.", "dft": "Plane-wave PAW DFT in our DFT code, with a cutoff of 570 eV (around which the plane waves fade out), a 2×2 mesh of k-points shifted from Γ by 0.5 and 0.5 of a step, Gaussian smearing of 0.02 eV and a dipole correction. Each gas is one molecule in a box, at the same cutoff. Structures were converged on r²SCAN+rVV10's own forces, to 0.03 eV/Å unless a doubt says otherwise, by our optimiser, in which a learned potential only chooses the next point. Each energy is then a single point with a search for lower electronic states, magnetic ones included. The values in HSE06-D3(BJ), rev-vdW-DF2, RPBE and ωB97M-V are such single points on r²SCAN+rVV10's structures, and not those methods' own minima or saddles. RPBE has no dispersion term, so can put a state that dispersion binds, as it does a large adsorbed molecule, far too high.", "search": "Where a state's sites or forms were searched, that was done with the potential PET-MAD (PET-MAD-S 1.6, learned from r²SCAN without spin), with D3(BJ) added. DFT relaxed the lowest few, and its lowest is given, passing over any that were seen to have split or swapped atoms. A lower form may exist."}, "known_errors": ["Too few measurements were found to check this sort of step. Against the measured barrier to methyl's desorption from GaAs(001), whose face and coverage needn't be ours, r²SCAN+rVV10 was 0.37 eV too low (19% of its size). On the same structures the error was 0.26 eV (13%) in HSE06-D3(BJ), 0.36 eV (18%) in rev-vdW-DF2, 0.74 eV (38%) in RPBE.", "On our structures, mostly of non-metals, VASP's single points repeated 133 of r²SCAN+rVV10's barriers to 0.008 eV on average (1% of their mean size), and 159 reaction energies to 0.012 eV (1%). A finer k-mesh moved such values by under 0.01 eV on average (under 1%), and by 0.17 eV at most.", "Energies are electronic ones, extrapolated to no smearing, with no zero-point, thermal or entropy terms and no spin–orbit coupling. They hold for this slab and coverage, and the slab's size wasn't varied for this case."], "values": [{"quantity": "desorption energy", "definition": "The energy that it takes to break the N–C bond and carry the radical to the gas, with the surface relaxed before and after. No path between the two was calculated.", "eV": {"r²SCAN+rVV10": 3.73, "HSE06-D3(BJ)": 4.06, "rev-vdW-DF2": 3.94, "RPBE": 3.31, "ωB97M-V": 4.2}, "agreement": "The slab's 4 methods with dispersion agree on the sign, and span 0.47 eV, or 13% of r²SCAN+rVV10's value. RPBE, without dispersion, has the same sign as r²SCAN+rVV10."}], "states": {"about": "All of these are r²SCAN+rVV10's, unless a key names another method. An atom's number is its place in the cell, and a bonded neighbour is any atom within about 1.3 times the sum of the covalent radii, which at a saddle can be a mere contact. Atoms' moments are Hirshfeld's. A slab's gap and edges are those of the whole thin slab at its k-points, surface states and underside included, so they aren't the material's own. Those points omit Γ, so they can overstate even the slab's gap, and serve only to compare states. Where a molecule has no bound empty level, its LUMO is a state of its box. The dipole is the whole cell's, and is positive where its positive end is on top.", "each": [{"state": "the surface before", "formula": "Ga₄₈B₃C₂H₁₉N₅₁F₉", "forms_relaxed_by_dft": 2, "bonded_neighbours_Å": {"N119": "C126 1.48, Ga7 2.08, Ga6 2.08, Ga10 2.09", "C126": "H132 1.10, H131 1.10, N119 1.48, C127 1.52"}, "bader_charges_e": {"N119": -1.34, "C126": 0.4}, "gap_eV": {"r²SCAN+rVV10": 2.75, "HSE06-D3(BJ)": 3.59}, "band_edges_from_the_vacuum_eV": {"r²SCAN+rVV10": {"highest_filled": -5.49, "lowest_empty": -2.75}, "HSE06-D3(BJ)": {"highest_filled": -5.98, "lowest_empty": -2.39}}, "dipole_e_Å": 1.6, "positions_Å": "Ga6 3.58 3.33 16.46; Ga7 1.09 4.77 16.45; Ga10 3.58 6.21 16.45; N119 2.74 4.77 17.70; C126 2.76 4.85 19.17; C127 3.59 6.02 19.67; H131 1.74 4.95 19.56; H132 3.16 3.92 19.60"}, {"state": "the surface after", "formula": "Ga₄₈B₃N₅₁H₁₄F₉", "forms_relaxed_by_dft": 2, "bonded_neighbours_Å": {"N119": "Ga10 2.05, Ga7 2.05, Ga6 2.05"}, "bader_charges_e": {"N119": -1.1}, "moments_muB": {"cell": 1.0, "N119": 0.8}, "gap_eV": {"r²SCAN+rVV10": 2.03, "HSE06-D3(BJ)": 2.95}, "band_edges_from_the_vacuum_eV": {"r²SCAN+rVV10": {"highest_filled": -5.85, "lowest_empty": -3.83}, "HSE06-D3(BJ)": {"highest_filled": -6.3, "lowest_empty": -3.35}}, "dipole_e_Å": 1.39, "positions_Å": "Ga6 3.60 3.30 16.45; Ga7 1.06 4.77 16.45; Ga10 3.60 6.23 16.45; N119 2.75 4.77 17.61"}, {"state": "C₂H₅ in the gas", "formula": "C₂H₅", "bonded_neighbours_Å": {"C1": "H7 1.08, H6 1.08, C2 1.48"}, "bader_charges_e": {"C1": -0.07}, "moments_muB": {"molecule": 1.0, "C1": 0.74}, "homo_lumo_gap_eV": {"r²SCAN+rVV10": 3.42, "HSE06-D3(BJ)": 4.01}}]}, "run_times": ["relaxations with the learned potential PET-MAD and D3(BJ), 2 runs (125 to 132 atoms): 39 to 118 s each on 8 vCPUs (AMD EPYC, Intel Xeon).", "r²SCAN+rVV10 relaxation in our DFT code, with the learned potential PET-MAD choosing the steps, 4 runs (125 to 132 atoms): 105 to 479 s each on 16 vCPUs (AMD EPYC).", "r²SCAN+rVV10 single point in our DFT code, with a search for lower electronic states, 4 runs (125 to 132 atoms): 167 to 496 s each on 16 vCPUs (AMD EPYC, Intel Xeon).", "rev-vdW-DF2 single point in our DFT code, with a search for lower electronic states, 2 runs (125 to 132 atoms): 158 to 174 s each on 16 vCPUs (AMD EPYC, Intel Xeon).", "RPBE single point in our DFT code, with a search for lower electronic states, 2 runs (125 to 132 atoms): 194 to 195 s each on 16 vCPUs (AMD EPYC, AMD EPYC 9755).", "HSE06-D3(BJ) single point in our DFT code, with a search for lower electronic states (132 atoms): 1,525 s on 16 vCPUs (Intel Xeon).", "a run of our DFT code that needed more memory (132 atoms): 1,803 s on 16 vCPUs (AMD EPYC).", "ωB97M-V single point in our DFT code, with a search for lower electronic states (132 atoms): 2,785 s on 32 vCPUs (AMD EPYC).", "HSE06-D3(BJ) single point in our DFT code, with a search for lower electronic states (125 atoms): 25 s on one H200.", "ωB97M-V single point in our DFT code, with a search for lower electronic states (125 atoms): 63 s on one H200.", "r²SCAN+rVV10 relaxation of a molecule in our DFT code, with the learned potential PET-MAD choosing the steps (7 atoms): 103 s on 8 vCPUs (AMD EPYC).", "r²SCAN+rVV10 single point of a molecule in our DFT code, with a search for lower electronic states (7 atoms): 28 s on 8 vCPUs (AMD EPYC).", "rev-vdW-DF2 single point of a molecule in our DFT code, with a search for lower electronic states (7 atoms): 18 s on 8 vCPUs (AMD EPYC).", "RPBE single point of a molecule in our DFT code, with a search for lower electronic states (7 atoms): 11 s on 8 vCPUs (AMD EPYC).", "HSE06-D3(BJ) single point of a molecule in our DFT code, with a search for lower electronic states (7 atoms): 13 s on 8 vCPUs (AMD EPYC).", "ωB97M-V single point of a molecule in our DFT code, with a search for lower electronic states (7 atoms): 39 s on 8 vCPUs (AMD EPYC)."]}